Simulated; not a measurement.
{"series": "Films of Ni2B (space group I4/mcm) with diffuse faces", "what_changes": "the face and the current's direction", "about": "These values are gathered from the members' own records, and the series may have further members that aren't given here. A pair of members is compared in the methods that have both. The methods disagree on it if two put it in opposite orders, each by more than any stated margin, and it's otherwise too close to tell if one is within that margin. Signs are counted likewise. A percentage is null where the mean size is within the margin. Agreement between methods doesn't show that they're right.", "quantities": [{"quantity": "the resistivity at 10 nm and 295 K, in µΩ cm", "methods_and_checks": ["Plane-wave PAW DFT, on perfect crystals, each at its functional's own 0 K lattice. Each film or square line is a flawless single crystal at 295 K, with the bulk's bands, and with walls that are assumed to scatter every electron diffusely. Grain boundaries, liners, surface states and confinement are left out, so the narrowest widths only show that model's limit. It's solved in the relaxation-time approximation, in which each state takes the transport time of the nearest patch of the Fermi surface in the bulk's full Boltzmann solution for scattering by phonons. A mean is over 192 evenly spread orientations, as for long grains in series. This model passed its lab check on elemental metals' films. With diffuse faces the main method differed from 16 measured rises in resistivity of thin single-crystal films, of 6 elemental metals and nearly all from one laboratory, by 39% on average (12 too low), where our limit for passing is 50%, and gave about half of the one magnet's. It differed from 12 less certain values by a factor of 1.5 on average. An earlier study of this model missed a stricter limit on more films. Lines are unchecked. No compound has a firm check. The indices count a conventional cell whose a, b and c are 4.93, 4.93 and 4.21 Å."], "members": [{"member": "(001), with the current along [100]", "r²SCAN": 13.2, "PBEsol": 13.1, "RPBE": 14.6}, {"member": "(001), with the current at right angles to [100]", "r²SCAN": 13.2, "PBEsol": 13.1, "RPBE": 14.6}, {"member": "(100), with the current along [001]", "r²SCAN": 8.45, "PBEsol": 8.37, "RPBE": 9.77}, {"member": "(100), with the current at right angles to [001]", "r²SCAN": 12.0, "PBEsol": 12.0, "RPBE": 13.5}, {"member": "(110), with the current along [1-11]", "r²SCAN": 13.7, "PBEsol": 13.7, "RPBE": 15.1}, {"member": "(110), with the current at right angles to [1-11]", "r²SCAN": 10.4, "PBEsol": 10.3, "RPBE": 11.7}, {"member": "(101), with the current along [11-1]", "r²SCAN": 13.0, "PBEsol": 13.0, "RPBE": 14.4}, {"member": "(101), with the current at right angles to [11-1]", "r²SCAN": 13.0, "PBEsol": 13.0, "RPBE": 14.4}, {"member": "(111), with the current along [10-1]", "r²SCAN": 12.4, "PBEsol": 12.4, "RPBE": 13.9}, {"member": "(111), with the current at right angles to [10-1]", "r²SCAN": 14.3, "PBEsol": 14.3, "RPBE": 15.7}], "agreement": {"margin": 0.1, "all methods": {"on_each_member's_sign": {"agree": 10, "disagree": 0}, "on_each_pair's_order": {"agree": 39, "disagree": 0, "too_close_to_tell": 6}}, "PBEsol against r²SCAN": {"on_each_member's_sign": {"agree": 10, "disagree": 0}, "on_each_pair's_order": {"agree": 39, "disagree": 0, "too_close_to_tell": 6}, "mean_difference": -0.038, "mean_absolute_difference_as_percent_of_the_mean_size": 0.3, "mean_absolute_difference_in_changes_between_members_as_percent_of_their_mean_size": 2.8}, "RPBE against r²SCAN": {"on_each_member's_sign": {"agree": 10, "disagree": 0}, "on_each_pair's_order": {"agree": 43, "disagree": 0, "too_close_to_tell": 2}, "mean_difference": 1.4, "mean_absolute_difference_as_percent_of_the_mean_size": 11.3, "mean_absolute_difference_in_changes_between_members_as_percent_of_their_mean_size": 3.6}}}]}